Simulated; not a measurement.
{"formula": "Co3Pd", "space_group": "P6_3/mmc", "property": "magnetic moments under pressure", "method": {"name": "r²SCAN, from cells of slightly less and more volume with the shape and atoms relaxed, at 0 K", "program": "dft", "known_error": "In our tests of r²SCAN on three strongly magnetic metals, the net moment's fall with pressure was within 12% of the measured one in two of them, but three times too small in YFe₂, and in 29 crystals whose d ln m/d ln V was 1 or more, another meta-GGA found no magnetic order in half, and typically differed by a factor of two in the rest."}, "notes": ["The remaining notes are on the crystal's structure and ground state.", "r²SCAN puts the magnetic metals Cr, Fe and Co too low in energy beside many of their compounds, so one that has been made can seem unstable, most of all where that element is among its competing phases.", "r²SCAN can give a metal moments that are too large, or that the real one lacks, and can choose the wrong order."], "caution": "The crystal's structure or ground state is in some doubt; see the notes after the results.", "values": {"log_moment_slope_with_log_volume": 0.32, "hydrostatic_bulk_modulus_GPa": 206}, "structure": {"cell": {"a": 5.172, "c": 4.106}, "sites": [["Co", "6h", 0.8434, 0.6868, 0.25], ["Pd", "2c", "1/3", "2/3", 0.25]], "relaxed_in": "r²SCAN", "starting_structure": "a calculated one from the Open Quantum Materials Database"}, "ground_state": {"method": "r²SCAN", "program": "dft", "energy_above_hull_meV_per_atom": 24, "magnetic_order": "ferromagnetic"}, "notes_on_the_results": {"notes": ["With 2% less and more volume (steps of 0.02 in ln V), and the shape and atoms relaxed, in the same magnetic order, the pressure changes by +4.36 and −3.88 GPa, which is a bulk modulus of 206 GPa. Each 1% of volume changes a by 0.35% and c by 0.29%.", "The integral of the spin density's size, which is 1.75 μB per atom, changes by −0.63% when squeezed and by +0.65% when stretched, so d ln m/d ln V is 0.32. The net moment changes by −0.022 and +0.028 μB per formula unit.", "The remaining notes are on the crystal's structure and ground state.", "Learned potentials relaxed some other structures of this formula and put them higher, and DFT didn't calculate them, so one may still be lower."]}, "run_times": {"this_property": ["r²SCAN relaxation in a fixed cell, 5 runs (8 atoms, 1,200 k-points, spin-polarised): from 13 s (1 step) to 18 s (3 steps) on 16 vCPUs (AMD EPYC), summing to 77 s."]}}